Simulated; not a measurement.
{"formula": "Mn3CoPd12", "space_group": "P4/mmm", "property": "magnetic ground state among collinear orders", "method": {"name": "r²SCAN", "program": "dft", "known_error": "On metals of V to Ni other than oxides and halides in our tests, it told rightly whether a magnet has a net moment or is an antiferromagnet in 82 of 96, made strong magnets' net moments 14% too large on average, and gave moments to 13 of 22 that have no magnetic order. Its competing phases and elements may have used any of our builds. Put on one zero, their energies agreed within 0.13 meV per atom in nine of ten, but about one magnetic run in fifty ended in another state."}, "notes": ["The moments are spins alone, and a site's is that within a sphere whose radius is about 0.4 of its atom's shortest bond.", "A label such as Mn1 counts that element's sites, in the structure's order.", "Moments that are too large can reverse the polarisation's sign, as they do in iron.", "r²SCAN puts the magnetic metals Cr, Fe and Co too low in energy beside many of their compounds, so one that has been made can seem unstable, most of all where that element is among its competing phases.", "In our tests r²SCAN made most magnetic metals' net moments too large, a few by over half. A weak moment can be several times too large, and even a large one may not be real."], "caution": "Some of these results are doubtful; see the notes after them.", "values": {"magnetic_order": "ferromagnetic", "kind_of_order_is_decided_in_this_method": true, "net_moment_μB_per_formula_unit": 18.06, "magnetisation_T": 0.89, "site_moments_μB": {"Mn1": 4.17, "Mn2": 4.16, "Co": 2.35, "Pd1": 0.26, "Pd2": 0.34, "Pd3": 0.27, "Pd4": 0.25, "Pd5": 0.3}, "spin_polarisation_at_fermi_level_percent": -50, "list_of_orders": [{"order": "parallel spins", "energy_meV_per_magnetic_atom": 0}, {"order": "spins opposed in none of the Mn1–Mn1 pairs at 3.88 Å, half of the Co–Mn2 pairs at 3.89 Å and half of the Mn1–Mn2 pairs at 3.93 Å", "energy_meV_per_magnetic_atom": 8.5}, {"order": "spins opposed in none of the Mn1–Mn1 pairs at 3.88 Å, none of the Co–Mn2 pairs at 3.89 Å and all of the Mn1–Mn2 pairs at 3.93 Å", "energy_meV_per_magnetic_atom": 12.3}, {"order": "spins opposed in all of the Mn1–Mn1 pairs at 3.88 Å, none of the Co–Mn2 pairs at 3.89 Å and none of the Mn1–Mn2 pairs at 3.93 Å", "energy_meV_per_magnetic_atom": 21}, {"order": "Co opposed to Mn (spins opposed in none of the Mn1–Mn1 pairs at 3.88 Å, all of the Co–Mn2 pairs at 3.89 Å and none of the Mn1–Mn2 pairs at 3.93 Å)", "energy_meV_per_magnetic_atom": 27}]}, "structure": {"cell": {"a": 3.876, "c": 15.649}, "sites": [["Mn", "1a", 0, 0, 0], ["Mn", "2g", 0, 0, 0.2514], ["Co", "1b", 0, 0, 0.5], ["Pd", "1c", 0.5, 0.5, 0], ["Pd", "1d", 0.5, 0.5, 0.5], ["Pd", "2h", 0.5, 0.5, 0.2519], ["Pd", "4i", 0, 0.5, 0.126], ["Pd", "4i", 0, 0.5, 0.378]], "relaxed_in": "r²SCAN", "starting_structure": "a calculated one from the Alexandria database"}, "ground_state": {"method": "r²SCAN", "program": "dft", "energy_above_hull_meV_per_atom": 15}, "notes_on_the_results": {"notes": ["By their coarse meshes of k-points, the list's energies can be several meV off.", "The polarisation is averaged over about 0.1 eV, and is negative since it favours the minority spin.", "This is the lowest state found from 14 collinear starts. The list's distances and energies, per Mn or Co atom, are from rougher runs with fewer k-points, on the structure relaxed from parallel spins. With the two compared states relaxed and with the full k-points, the best other state lies 14.0 meV per Mn or Co atom higher. The list leaves out further states, from +45 up."]}}